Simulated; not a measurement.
{"formula": "Sr2Au5Si3", "space_group": "Ibam", "property": "electric field gradients and quadrupole couplings", "method": {"name": "r²SCAN", "program": "dft", "known_error": "These runs use's own PAW data, which differ from the ground state's."}, "notes": ["The gradients are for atoms at rest. Vzz is the tensor's principal value of largest size. A coupling is the size of eQVzz/h, for the isotope's tabulated quadrupole moment Q (Stone, IAEA, INDC(NDS)-0833, 2021). A site's number counts its element's sites in the structure's order.", "Spin–orbit coupling is left out, which can move the gradients at and beside Au. In our tests it moved some heavy elements' by next to nothing, and Bi's in Bi₂Se₃ by over half."], "caution": "Some of these results are doubtful; see the notes after them.", "values": {"sites": {"Sr": {"Vzz_1e21_V_per_m2": 0.9, "asymmetry": 0.76, "isotope": "87Sr", "quadrupole_coupling_size_MHz": 6.67, "highest_NQR_line_MHz": 1.06}, "Au1": {"Vzz_1e21_V_per_m2": -3.17, "asymmetry": 0.64, "Vzz_axis": "along a", "isotope": "197Au", "quadrupole_coupling_size_MHz": 41.9, "highest_NQR_line_MHz": 22.3}, "Au2": {"Vzz_1e21_V_per_m2": 13.7, "asymmetry": 0.51, "Vzz_axis": "at 82° to its shortest bond (to Si)", "isotope": "197Au", "quadrupole_coupling_size_MHz": 181, "highest_NQR_line_MHz": 94.2}, "Au3": {"Vzz_1e21_V_per_m2": 13.8, "asymmetry": 0.98, "isotope": "197Au", "quadrupole_coupling_size_MHz": 183, "highest_NQR_line_MHz": 105}, "Si1": {"Vzz_1e21_V_per_m2": -2.59, "asymmetry": 0.59}, "Si2": {"Vzz_1e21_V_per_m2": -0.22, "asymmetry": 0.03}}}, "structure": {"cell": {"a": 10.279, "b": 12.767, "c": 6.301}, "sites": [["Sr", "8j", 0.2482, 0.3711, 0], ["Au", "4a", 0, 0, 0.25], ["Au", "8g", 0, 0.2357, 0.25], ["Au", "8j", 0.1339, 0.6094, 0], ["Si", "4b", 0.5, 0, 0.25], ["Si", "8j", 0.1287, 0.1224, 0]], "relaxed_in": "r²SCAN", "starting_structure": "a calculated one from the Alexandria database"}, "ground_state": {"method": "r²SCAN", "program": "dft", "energy_above_hull_meV_per_atom": 32, "magnetic_order": "none"}, "notes_on_the_results": {"notes": ["At Au1, a coarser mesh of k-points changes the gradient by 5%.", "By Löwdin's projections in the DFT code, Au1's d orbitals hold 9.58 electrons, and dxy + dx²−y² − (dxz + dyz)/2 − dz² is +0.01, with z along the axis of Vzz; Au2's d orbitals hold 9.65 electrons, and dxy + dx²−y² − (dxz + dyz)/2 − dz² is −0.05, with z along the axis of Vzz; Au3's d orbitals hold 9.56 electrons, and dxy + dx²−y² − (dxz + dyz)/2 − dz² is −0.07, with z along the axis of Vzz. These counts move charge from anions to cations, so they compare only between sites with like neighbours, and to about 0.03 electron. A positive imbalance makes Vzz more positive, but uneven p orbitals, which aren't counted, often outweigh it.", "The gradient at Au1, Au2 and Au3 is less sure than the known error says. Those of linear gold(I) were 11 to 38% too small, and those of square-planar gold(III) up to 1.9 mm/s off, most of all where the measured one is near zero.", "At Sr, Si1 and Si2, a coarser mesh of k-points may change the gradient by up to a quarter, or by 0.04 × 10²¹ V/m² where it is small.", "Where the asymmetry is near 1, Vzz's sign and axis say little."]}, "run_times": {"this_property": ["r²SCAN single point with electric field gradients (20 atoms, 540 k-points): 5.8 min on 4 vCPUs (Intel Xeon).", "r²SCAN single point with electric field gradients on a coarser k-mesh as a check (20 atoms, 256 k-points): 96 s on 4 vCPUs (Intel Xeon).", "r²SCAN single point (20 atoms, 256 k-points): 56 s on 16 vCPUs (Intel Xeon).", "Together these used 45 vCPU-minutes."]}}